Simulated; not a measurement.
{"step": "CH3CCH2* → CH3CCH* + H*", "face": "CoSi(100)", "about": "Part of a network of reactions for the thermal atomic layer deposition of CoSi on itself. The slab was cut from the crystal at rev-vdW-DF2's lattice (a = 4.419 Å), and is 7.5 Å thick, with its lowest 50% of atoms held and Co and Si outermost. In rev-vdW-DF2 it had the lowest surface energy, by only 1 to 3%, of 29 endings of 6 low-index faces that aren't polar, each in its smallest cell, at chemical potentials midway between those of the film's equilibria with its two neighbouring solids. In rev-vdW-DF2's tests of this slab with Cl, CO and an adatom, a finer k-mesh than the energies' moved an energy of adsorption by up to 0.008 eV (0.5%), a wider cell (where the site was the same) by 0.005 eV (0.3%), and more held layers by 0.01 eV (0.7%), where the percentages are of those energies' mean size. The clean slab has no moment in rev-vdW-DF2, but r²SCAN+rVV10 has a magnetic state that is 20 meV an atom lower, which isn't used.", "method": "Plane-wave PAW DFT in our DFT code. rev-vdW-DF2 made the structures and vibrations, from starts that learned potentials proposed, and r²SCAN+rVV10, optB88-vdW and RPBE are single points on those structures. optB88-vdW is close kin to rev-vdW-DF2, so their agreement shows little, and RPBE has no dispersion, so it binds large fragments too weakly. A star marks what is adsorbed. Each fragment is alone in its cell on a clean face, where a film that grows is crowded and rough. Energies are electronic, with no zero-point energy unless they say so. The slab is Co48Si48, with its lowest 48 atoms held, in a cell of 1.17 nm² by 25 Å, with a dipole correction. Its k-mesh is 2×2 shifted for structures and 3×3 for energies, which are extrapolated from a Gaussian smearing of 0.2 eV. Each energy had a search for lower electronic states. rev-vdW-DF2's also tested for a magnet, and the other methods have spin only where it found one. Wavenumbers are with the slab held still, so by the reduced mass the stretch of a bond to one of its atoms is too low, by up to about half where that atom is much the lighter. Reactants and products are each at their lowest found, and apart, from runs that aren't among those timed here. Atoms count as bonded within 1.22 times the sum of their covalent radii plus 0.1 Å, and hollows of different stacking aren't told apart.", "search": "The learned potential PET-MAD began 18 scans and 40 guesses with the bonds half made, and refined the lowest, which it also tried at 24 other places. Another learned potential climbed from 32 copies of the lowest tops. DFT tried 3 of the lowest paths, and a lower one may exist. Moves between sites and conformers are taken to be faster than the step. One calculator jumped between all these structures, which is the likely cause of any warning on its trajectory's energy.", "known_errors": ["Against 15 barriers of small molecules on Ru, Rh, Ir and NiAl, derived from measurements (three are those of functionals that match molecular beams, one of them RPBE), the mean absolute error was 0.41 eV (46% of the mean size) in rev-vdW-DF2, 0.50 (55%) in r²SCAN+rVV10, 0.35 (39%) in optB88-vdW and 0.16 (18%) in RPBE. On average rev-vdW-DF2 put the 7 from the gas 0.56 eV (77%) too low, the 5 splittings on the surface 0.29 eV (31%) too low and the 3 recombinations 0.28 eV (22%) too high. In rev-vdW-DF2, 29 differences between them of over 0.2 eV (0.87 on average) were 58% off, and 86% had the right sign. So rev-vdW-DF2 missed our pass mark (0.2 eV and 25%, with differences under 50% off and 85% right in sign). RPBE met it. Trends between faces are barely tested. No measured case had a halogen, a precursor or a large ligand, or was on Mo or a silicide.", "A random 162 steps were searched again on PET-MAD alone, about three times as hard and from another seed. In rev-vdW-DF2 its top was over 0.1 eV lower (about 14% of a typical barrier) in 24, and that much higher in 11. Only 10 of the lower ones were converged saddles that lead to the products, and those were at most 0.5 eV lower.", "As a test of the program alone, VASP made r²SCAN+rVV10 single points on the same structures for 1099 steps of smaller fragments without spin. Its barriers differed from our DFT code's by a mean 0.004 eV (0.6% of their mean size), and by at most 0.03."], "outcome": "The top is a saddle that was converged on DFT's forces, with a negative curvature along its mode. DFT relaxations from its two sides gave the structures before and after it. Those could stop at 0.05 eV/Å, so either may be a shelf and no true minimum.", "top_above_the_reactants_eV": {"rev-vdW-DF2": 1.1, "r²SCAN+rVV10": 1.13, "optB88-vdW": 1.23, "RPBE": 1.24, "range": "0.14 eV, 12% of their mean size (0.13 eV without RPBE)"}, "reaction_energy_eV": {"rev-vdW-DF2": 0.71, "r²SCAN+rVV10": 0.73, "optB88-vdW": 0.72, "RPBE": 0.71, "range": "0.02 eV, 3% of their mean size (0.02 eV without RPBE)", "signs": "agree"}, "rates": {"about": "By transition-state theory, at kT/h over the highest in free energy of the top and the two sides, with no tunnelling, diffusion or count of equivalent paths. Where two fragments meet, a constant is per site, and is to be multiplied by both coverages. The adsorbate's atoms vibrate harmonically on a rigid slab, with imaginary modes and those under 50 cm⁻¹ raised to that, which understates the entropy of what is loosely bound.", "°C": [200, 300, 400], "forward": {"rev-vdW-DF2_zero_point_change_to_the_top_eV": -0.15, "rev-vdW-DF2_prefactor_over_the_top_at_300_°C_per_s": "7.0e+12", "log10_rate_constant_per_s": {"rev-vdW-DF2": [2.7, 4.5, 5.8], "r²SCAN+rVV10": [2.4, 4.3, 5.6], "optB88-vdW": [1.2, 3.3, 4.8], "RPBE": [1.2, 3.3, 4.7], "range": [1.5, 1.2, 1.1], "range_without_RPBE": [1.5, 1.2, 1.0]}}, "backward": {"rev-vdW-DF2_zero_point_change_to_the_top_eV": -0.02, "rev-vdW-DF2_prefactor_over_the_top_at_300_°C_per_s": "5.0e+12", "log10_rate_constant_per_s": {"rev-vdW-DF2": [8.7, 9.5, 10.0], "r²SCAN+rVV10": [8.7, 9.4, 9.9], "optB88-vdW": [7.4, 8.4, 9.0], "RPBE": [7.2, 8.2, 8.9], "range": [1.5, 1.3, 1.1], "range_without_RPBE": [1.3, 1.1, 1.0]}}}, "in_rev-vdW-DF2": {"apart": {"CH3CCH2*": "C to 1 Co; C to 1 Co and 1 Si", "CH3CCH*": "C to 1 Co and 1 Si (×2)", "H*": "H to 1 Co and 1 Si"}, "along_the_path": {"before": {"eV_against_the_top_on_the_structures_mesh": -1.11, "parting_C1–H3_Å": 1.09, "bonded": "C to 1 Co; C to 1 Co and 1 Si"}, "top": {"eV_against_the_top_on_the_structures_mesh": 0.0, "parting_C1–H3_Å": 1.61, "bonded": "C to 2 Co; H to 1 Co; C to 1 Co and 1 Si"}, "after": {"eV_against_the_top_on_the_structures_mesh": -0.27, "parting_C1–H3_Å": 2.34, "bonded": "C to 2 Co; H to 2 Co; C to 1 Co and 1 Si"}}, "at_the_top": {"bonds_to_the_slab_Å": {"C1–Co(s)": [1.96, 2.1], "H3–Co(s)": [1.54], "C4–Si(s)": [1.87], "C4–Co(s)": [2.05]}, "own_bonds_Å": {"C1–H2": 1.1, "C1–C4": 1.42, "C4–C5": 1.5, "C5–H6": 1.1, "C5–H7": 1.1, "C5–H8": 1.1}, "bader_charge_e": -1.04, "bader_charges_e": {"C1": -0.34, "H2": 0.05, "H3": -0.07, "C4": -0.76, "C5": 0.04, "H6": 0.01, "H7": 0.01, "H8": 0.01}, "work_function_eV": {"clean": 4.79, "with_it": 4.47}, "d_band_centre_of_the_bonded_atoms_when_clean_eV": -1.2, "largest_move_of_a_slab_atom_Å": 0.4, "wavenumbers_cm-1": "878i 135 152 184 297 348 396 503 582 680 844 921 997 1031 1133 1316 1350 1422 1425 1724 2914 2974 2990 2994", "structure_Å": "C1 0.00 0.00 1.16; H2 0.73 0.38 1.89; H3 -0.93 1.24 0.74; C4 -1.00 -0.97 1.44; C5 -1.16 -1.76 2.71; H6 -1.67 -2.72 2.51; H7 -1.78 -1.20 3.43; H8 -0.19 -1.98 3.18; Co(s) -0.34 0.97 -0.66; Co(s) 0.31 -1.52 -0.03; Si(s) -2.25 -0.59 0.10"}}, "run_times": ["a search for a fragment's poses with the learned potential PET-MAD (104 atoms): 514 s on 16 vCPUs (AMD EPYC).", "a search for a step's saddles with the learned potential PET-MAD (104 atoms): 1,135 s on 16 vCPUs (AMD EPYC).", "rev-vdW-DF2 search for a saddle and its ends in our DFT code, with the learned potential PET-MAD choosing the steps (104 atoms): 2,477 s on 16 vCPUs (Intel Xeon).", "rev-vdW-DF2 relaxation of a slab in our DFT code (96 atoms): 26 s on 16 vCPUs (AMD EPYC).", "rev-vdW-DF2 single point on a slab in our DFT code, with a search for lower electronic states, 3 runs (96 to 104 atoms): 18 to 505 s each on 16 vCPUs (AMD EPYC).", "r²SCAN+rVV10 single point on a slab in our DFT code, with a search for lower electronic states, 2 runs (96 to 104 atoms): 173 to 260 s each on 16 vCPUs (AMD EPYC, Intel Xeon).", "optB88-vdW single point on a slab in our DFT code, with a search for lower electronic states, 2 runs (96 to 104 atoms): 42 to 52 s each on 16 vCPUs (AMD EPYC).", "RPBE single point on a slab in our DFT code, with a search for lower electronic states, 2 runs (96 to 104 atoms): 36 to 58 s each on 16 vCPUs (AMD EPYC).", "searches for saddles and their ends with a learned potential, and not DFT (104 atoms): 8 s on one shared H100.", "rev-vdW-DF2 force constants of an adsorbate by finite differences in our DFT code, 2 runs (104 atoms): 1,135 to 1,296 s each on 16 vCPUs (Intel Xeon)."]}